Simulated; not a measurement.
{"formula": "Na(O2)F2", "space_group": "P-1", "property": "effective masses", "method": {"name": "r²SCAN+rVV10 without spin–orbit coupling or phonons, as the bare bands' conductivity masses, averaged over each edge's carriers at 300 K", "program": "The DFT code and BoltzTraP2 26.3.1", "known_error": "We have no test on magnets, whose masses depend strongly on the functional."}, "notes": ["A carrier's mass is the harmonic mean over directions.", "The distance to the next band is the least at one k-point, among the states within 0.1 eV of the edge.", "The moments are held in their order, which a real crystal may have lost at 300 K. Another order, even of nearly the same energy, can halve or double a heavy mass.", "Values are capped at 50 mₑ. A heavier mass is only rough, and the interpolation's noise can make it far too light.", "The remaining notes are on the crystal's structure and ground state.", "Where the moments lie on non-metals, the gap in r²SCAN+rVV10 can be far narrower than a hybrid functional's.", "r²SCAN+rVV10 can choose the wrong magnetic order, or give one to a crystal that really has none."], "structure": {"cell": {"a": 3.367, "b": 3.407, "c": 6.033, "alpha": 90.37, "beta": 98.27, "gamma": 115.88}, "sites": [["Na", "1a", 0, 0, 0], ["O", "2i", 0.1589, 0.6564, 0.4912], ["F", "2i", 0.4023, 0.6831, 0.1922]], "relaxed_in": "r²SCAN+rVV10", "starting_structure": "a calculated one from the Alexandria database"}, "values": {"electron_mass_mₑ": 2.8, "electron_masses_by_direction_mₑ": {"at 6° from [10−1]": 1.1, "at 6° from the normal to the ac plane": 12, "at 32° from a": 27}, "electron_mass_within_layers_mₑ": 5.0, "electron_density_of_states_mass_mₑ": 5.4, "effective_density_of_conduction_states_at_300_K_per_cm3": 3.1e+20, "distance_to_the_next_conduction_band_of_its_spin_eV": 0.62, "hole_mass_mₑ": 2.3, "hole_masses_by_direction_mₑ": {"at 8° from [10−1]": 0.79, "at 4° from b": 34, "at 25° from the normal to the bc plane": "over 50"}, "hole_mass_within_layers_mₑ": 4.5, "hole_density_of_states_mass_mₑ": 11, "effective_density_of_valence_states_at_300_K_per_cm3": 9e+20, "distance_to_the_next_valence_band_of_its_spin_eV": 0.03}, "ground_state": {"method": "r²SCAN+rVV10", "program": "dft", "energy_above_hull_meV_per_atom": 36, "magnetic_order": "antiferromagnetic"}, "notes_on_the_results": {"notes": ["Holes: 0.79 mₑ at 8° from [10−1], 33.7 at 4° from b and 110 at 25° from the normal to the bc plane, with a harmonic mean of 2.30. Within the layers the mass runs from 2.39 mₑ at 12° from the normal to the bc plane to 33.8 at 7° from b, with a harmonic mean of 4.46. Their density-of-states mass, with all bands and valleys, is 10.8 mₑ. At the edge's own wavevector, the next band of its spin lies 0.33 eV lower. Among the states within 0.1 eV of the edge, that vertical distance falls to about 0.03 eV.", "The magnetic cell is twice as large as the crystal's primitive cell. That folds the bands, so the next band can be the same one, brought from another wavevector.", "The remaining notes are on the crystal's structure and ground state.", "The crystal's relaxation began in space group C2/m with 5 atoms in the primitive cell, and didn't keep that symmetry."]}, "run_times": {"this_property": ["r²SCAN+rVV10 single point with band energies, 5 runs (10 atoms, 360 k-points, spin-polarised): from 9 s (bands at 320 k-points) to 18 s (bands at 264 k-points) on 16 vCPUs, summing to 68 s.", "BoltzTraP2, band interpolation and Boltzmann transport (10 atoms, 12 bands, 741 irreducible k-points): 28 s on 4 vCPUs (AMD EPYC).", "Together these used 20 vCPU-minutes."]}}